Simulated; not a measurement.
{"material": "amorphous Si₇₄Ge₁₆Sr₁₀ oxide", "family": "silicate glasses and oxynitrides", "design": {"base": "Si", "second": "Sr", "second_percent": 10, "third": "Ge", "third_percent": 16, "fourth": null, "fourth_percent": 0, "nitrogen": 0}, "nominal_atomic_percent": {"Ge": 5.52, "O": 65.52, "Si": 25.52, "Sr": 3.45}, "method": "One cell of this glass, which learned potentials quenched from the melt and DFT then relaxed. One cell's values scatter about the glass's. Springs kept the hot anions from pairing. So fast a quench leaves more disorder than a real glass has, and the composition may really crystallise or unmix. VASP then calculated the cells in r²SCAN+rVV10 at one k-point, without spin. A cell counts as relaxed if no force is over 0.15 eV/Å. A learned potential proposes how the ions follow a strain or a field, and directions in which it slides are pinned. That can leave one cell's modulus a fifth too high. The moduli are Voigt's averages, an upper bound. Neighbours are counted within 1.32 times the cation's usual distance to its three nearest anions, and their means are over the cations. The mean bond length averages each kind of bond's median. The formation energy is from the elements' crystals and molecules, whose runs had their own cutoff and k-meshes, with no correction. The electrons' responses are plain r²SCAN's. The spectrum is of independent electrons on a finer mesh, with the empty bands raised by HSE06's shift. Tauc's line is fitted where α is 30,000 to 200,000 per cm, and no gap is given where it ends well below the cells' lowest transitions. The index is at 633 nm, from ε∞ in a finite field, with that spectrum's dispersion.", "check_against_measurements": {"summary": "Against measurements on dense films and bulk glasses of oxides and oxynitrides, this method's mean error, and its root-mean-square error in a change, were: density 1% low and 5% (45 cases); Young's modulus 18% low and 21% (29 cases); index 1% high and 3% (34 cases); dielectric constant κ 3% low and 37% (76 cases); Tauc gap 13% low and 23% (31 cases, and 1 with no value). Over amorphous materials of all sorts, they were 1% high and 2% for 50 bond lengths, and 1% high and 13% for 53 coordination numbers. No formation energy or thermal conductivity was compared.", "properties": {"density": {"bar": "met", "least_change_taken_as_resolved": "12%"}, "Young's modulus": {"bar": "missed, with an error in a change of 21% (23% among films), against a bar of 11% and 64% for predicting no change", "least_change_taken_as_resolved": "26%"}, "refractive index": {"bar": "missed, with an error in a change of 4.1% among films, against a bar of 3.5% and 19% for predicting no change", "least_change_taken_as_resolved": "7%"}, "dielectric constant κ": {"bar": "missed, with an error in a change of 37% (45% among films), against a bar of 15% and 90% for predicting no change", "least_change_taken_as_resolved": "57%"}, "Tauc gap": {"bar": "missed, with an error in a change of 23%, against a bar of 9% and 39% for predicting no change", "least_change_taken_as_resolved": "26%"}, "mean bond length": {"bar": "missed, with an error in a change of 2.7% among films, against a bar of 2% and 22% for predicting no change", "least_change_taken_as_resolved": "4%"}, "mean coordination number": {"bar": "missed, with an error in a change of 13% (15% among films), against a bar of 10% and 69% for predicting no change", "least_change_taken_as_resolved": "17%"}}}, "atoms_in_the_cell": {"Ge": 6, "O": 65, "Si": 25, "Sr": 3}, "density_g_per_cm3": 2.842, "youngs_modulus_gpa": 64.183, "mean_coordination": 4.324, "mean_bond_length_angstrom": 1.775, "formation_energy_ev_per_atom": -2.779, "static_dielectric_constant": 5.532, "refractive_index": 1.547, "tauc_gap_ev": 4.999, "bulk_modulus_gpa": 38.099, "shear_modulus_gpa": 26.321, "electronic_dielectric_constant": 2.36, "hse06_gap_between_levels_at_gamma_ev": 4.821, "failures": [], "structure_from_the_learned_potential": {"cubic_cell_side_angstrom": 11.284, "positions_angstrom": {"Ge": [[1.126, 9.998, 8.103], [10.719, 6.649, 4.229], [1.303, 6.037, 8.628], [10.59, 7.832, 9.485], [10.332, 3.357, 8.911], [8.903, 7.678, 6.859]], "O": [[5.394, 8.503, 1.324], [8.887, 0.453, 0.476], [5.51, 7.408, 8.741], [10.708, 0.457, 2.437], [11.103, 1.832, 9.247], [11.209, 7.015, 1.491], [0.379, 7.375, 7.984], [9.633, 2.698, 1.545], [9.387, 0.666, 6.196], [6.468, 4.061, 6.767], [7.932, 7.664, 1.375], [9.323, 3.81, 10.255], [2.184, 2.356, 10.195], [2.913, 6.708, 9.244], [8.168, 0.987, 3.001], [11.001, 4.933, 3.937], [3.948, 3.532, 6.596], [1.761, 3.958, 5.34], [0.508, 6.526, 10.278], [7.169, 7.427, 6.562], [3.883, 0.016, 5.785], [2.135, 5.795, 0.903], [6.382, 0.577, 1.192], [1.805, 0.128, 8.876], [6.581, 3.473, 10.452], [4.644, 1.549, 10.731], [10.22, 10.096, 4.422], [7.226, 9.761, 11.194], [2.879, 1.848, 1.421], [5.4, 7.116, 3.65], [11.202, 4.489, 0.614], [9.792, 6.662, 5.746], [4.64, 6.069, 1.433], [1.14, 9.738, 3.06], [5.38, 2.257, 8.408], [7.244, 9.855, 2.607], [9.64, 7.801, 10.99], [9.124, 9.392, 6.686], [6.99, 0.836, 9.91], [9.344, 3.042, 7.512], [8.588, 5.087, 1.07], [10.07, 9.331, 1.841], [2.657, 9.4, 7.454], [0.219, 4.579, 8.541], [1.033, 7.377, 4.305], [6.127, 4.16, 4.171], [1.132, 2.756, 3.198], [3.81, 3.931, 0.106], [2.354, 5.217, 7.427], [1.769, 2.442, 7.586], [2.991, 9.016, 4.896], [5.121, 9.186, 6.592], [3.06, 7.905, 2.596], [9.497, 7.198, 3.128], [0.026, 9.465, 9.377], [9.093, 7.269, 8.556], [4.496, 6.671, 6.768], [5.538, 0.204, 3.662], [0.266, 10.481, 6.652], [3.262, 4.154, 2.649], [3.548, 1.913, 4.015], [5.78, 1.88, 5.533], [10.797, 2.639, 5.282], [4.854, 4.866, 8.696], [8.223, 2.868, 5.203]], "Si": [[5.97, 2.126, 9.94], [9.702, 7.789, 1.417], [3.627, 9.746, 6.196], [5.195, 3.645, 7.666], [2.346, 3.717, 6.832], [0.464, 3.585, 4.416], [10.861, 10.205, 2.931], [0.598, 5.941, 0.534], [4.671, 1.003, 4.768], [3.465, 4.991, 1.237], [1.406, 1.661, 8.98], [4.622, 7.488, 2.32], [6.954, 8.95, 1.291], [4.232, 6.338, 8.406], [10.076, 10.498, 5.982], [3.393, 2.366, 11.249], [9.641, 4.004, 0.596], [9.359, 1.153, 1.862], [6.659, 3.24, 5.344], [5.702, 7.782, 7.119], [9.439, 2.279, 6.083], [7.384, 0.093, 11.265], [2.026, 8.538, 3.69], [2.7, 2.598, 2.829], [6.811, 0.131, 2.69]], "Sr": [[7.469, 5.821, 3.097], [7.352, 5.672, 10.309], [4.089, 5.389, 4.719]]}}, "structure_relaxed_by_dft": {"cubic_cell_side_angstrom": 11.256, "positions_angstrom": {"Ge": [[1.117, 9.947, 8.095], [10.686, 6.612, 4.216], [1.292, 6.045, 8.59], [10.547, 7.822, 9.475], [10.304, 3.355, 8.873], [8.884, 7.632, 6.845]], "O": [[5.357, 8.499, 1.313], [8.885, 0.452, 0.479], [5.508, 7.407, 8.723], [10.691, 0.453, 2.447], [11.076, 1.831, 9.221], [11.175, 6.988, 1.497], [0.376, 7.403, 7.953], [9.614, 2.699, 1.554], [9.334, 0.651, 6.171], [6.46, 4.073, 6.749], [7.89, 7.633, 1.378], [9.311, 3.807, 10.234], [2.188, 2.358, 10.161], [2.899, 6.699, 9.227], [8.152, 0.987, 3.003], [10.961, 4.898, 3.898], [3.939, 3.54, 6.574], [1.747, 3.946, 5.31], [0.494, 6.512, 10.243], [7.152, 7.39, 6.534], [3.852, 0.026, 5.781], [2.154, 5.808, 0.877], [6.38, 0.58, 1.184], [1.804, 0.115, 8.858], [6.581, 3.484, 10.423], [4.656, 1.543, 10.699], [10.191, 10.039, 4.422], [7.211, 9.735, 11.159], [2.892, 1.832, 1.414], [5.401, 7.115, 3.655], [11.212, 4.466, 0.61], [9.767, 6.602, 5.738], [4.654, 6.046, 1.448], [1.136, 9.695, 3.049], [5.377, 2.262, 8.382], [7.217, 9.825, 2.604], [9.59, 7.764, 10.972], [9.108, 9.348, 6.696], [7.004, 0.848, 9.872], [9.305, 3.029, 7.483], [8.613, 5.108, 1.072], [10.028, 9.299, 1.841], [2.655, 9.356, 7.448], [0.196, 4.591, 8.478], [1.033, 7.334, 4.309], [6.062, 4.149, 4.157], [1.12, 2.721, 3.174], [3.813, 3.922, 0.1], [2.338, 5.224, 7.384], [1.762, 2.44, 7.563], [2.985, 8.992, 4.888], [5.12, 9.179, 6.566], [3.047, 7.851, 2.604], [9.454, 7.17, 3.128], [0.002, 9.457, 9.381], [9.066, 7.214, 8.545], [4.48, 6.669, 6.752], [5.518, 0.213, 3.656], [0.265, 10.463, 6.647], [3.237, 4.151, 2.639], [3.537, 1.922, 4.015], [5.767, 1.876, 5.539], [10.765, 2.608, 5.263], [4.836, 4.865, 8.683], [8.195, 2.881, 5.166]], "Si": [[5.977, 2.131, 9.909], [9.658, 7.752, 1.426], [3.615, 9.724, 6.191], [5.184, 3.653, 7.647], [2.333, 3.715, 6.804], [0.453, 3.554, 4.39], [10.828, 10.165, 2.931], [0.609, 5.933, 0.529], [4.654, 1.005, 4.77], [3.467, 4.983, 1.228], [1.406, 1.648, 8.955], [4.616, 7.473, 2.322], [6.925, 8.924, 1.284], [4.224, 6.341, 8.395], [10.045, 10.46, 5.977], [3.398, 2.354, 11.212], [9.644, 3.999, 0.598], [9.347, 1.152, 1.869], [6.63, 3.242, 5.326], [5.694, 7.776, 7.097], [9.396, 2.264, 6.053], [7.384, 0.095, 11.226], [2.018, 8.503, 3.693], [2.692, 2.587, 2.818], [6.793, 0.133, 2.69]], "Sr": [[7.438, 5.775, 3.085], [7.385, 5.692, 10.268], [4.041, 5.4, 4.709]]}}, "run_times": ["melt and quench on the learned potential PET-MAD-S 1.6 (with VASP's single points, to correct its pressure), 6 runs (99 to 102 atoms): 4,808 to 7,058 s each on 4 vCPUs (AMD EPYC).", "r²SCAN+rVV10 relaxation in VASP, 6 runs (99 to 102 atoms): 527 to 3,097 s each on 16 vCPUs (AMD EPYC, Intel Xeon).", "r²SCAN response to a field in VASP, 4 runs (99 to 102 atoms): 914 to 2,741 s each on 16 vCPUs (AMD EPYC, Intel Xeon).", "r²SCAN+rVV10 force constants in VASP, 4 runs (99 to 102 atoms): 1,252 to 1,494 s each on 16 vCPUs (AMD EPYC, Intel Xeon).", "r²SCAN+rVV10 elastic constants in VASP, 6 runs (99 to 102 atoms): 1,915 to 3,014 s each on 16 vCPUs (AMD EPYC, Intel Xeon).", "HSE06 levels in VASP, 4 runs (99 to 102 atoms): 180 to 227 s each on 16 vCPUs (AMD EPYC, Intel Xeon).", "r²SCAN optical spectrum in VASP, 4 runs (99 to 102 atoms): 408 to 935 s each on 16 vCPUs (AMD EPYC, Intel Xeon).", "r²SCAN response to a field in VASP (again, by damped steps, as the Born charges had missed their sum rule) (99 atoms): 2,896 s on 16 vCPUs (AMD EPYC)."]}